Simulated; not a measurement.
{"formula": "Mn3SiC", "space_group": "Cmcm", "property": "Bader charges", "method": {"name": "r²SCAN, with Bader's analysis of the density", "program": "our DFT code", "known_error": "In our tests on over 100 crystals, our DFT code's and VASP's mean charges of an element differed by 0.01 e in the median, and by about 0.3 e at most, in perchlorates, where our DFT code's match a calculation with all the electrons."}, "notes": ["A Bader charge is not an oxidation state: in a salt it's usually smaller, and in an alloy it also counts how the atoms share the space.", "Our own script averages the atoms' charges, and gives any maximum of the density on a bond between two like atoms of a non-metal or metalloid to those atoms.", "Electrons between the atoms, as in an electride, count as an atom's unless the density has a maximum there.", "The remaining notes are on the crystal's structure and ground state.", "r²SCAN can give a metal moments that are too large, or that the real one lacks, and can choose the wrong order."], "structure": {"cell": {"a": 2.898, "b": 9.942, "c": 7.57}, "sites": [["Mn", "4c", 0, 0.0494, 0.25], ["Mn", "8f", 0, 0.3656, 0.0403], ["Si", "4c", 0, 0.7473, 0.25], ["C", "4a", 0, 0, 0]], "relaxed_in": "r²SCAN", "starting_structure": "a calculated one, made by putting other elements into a structure from the Materials Project or the Crystallography Open Database and relaxing it with the learned potential PET-OMat"}, "values": {"mean_charges_e": {"Mn": 0.66, "Si": -0.57, "C": -1.4}, "mean_basin_volumes_Å3": {"Mn": 10.1, "Si": 14.8, "C": 9.4}}, "ground_state": {"method": "r²SCAN", "program": "our DFT code", "energy_above_hull_meV_per_atom": 0, "magnetic_order": "ferromagnetic"}, "run_times": {"this_property": ["Our DFT code, r²SCAN single point with Bader charges (10 atoms, 864 k-points, spin-polarised): 49 s on 16 vCPUs (Intel Xeon)."]}}